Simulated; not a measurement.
{"formula": "Sc6Mg2O", "space_group": "Fm-3m", "property": "relaxed structure and formation energy", "method": {"name": "r²SCAN", "program": "dft", "known_error": "On alloys and other crystals with few anions or none in our tests, it missed measured formation enthalpies by 0.05 eV per atom and volumes by 1.5% on average. Its competing phases and elements may have used one too. Put on one zero, their energies agreed within 0.13 meV per atom in nine of ten, but about one magnetic run in fifty ended in another state."}, "notes": ["A learned potential took the relaxation's first steps, and DFT finished it. No distortion of lower symmetry was looked for, except any that an order of spins or orbitals brings, so the crystal may be unstable against one.", "The hull is built from a list of measured and predicted phases of these elements, in the same method. Most of those were relaxed by a learned potential and then loosely by DFT, which in a few left the potential's cell as it was.", "In our tests the cohesive energies of 22 transition metals missed by 0.4 eV per atom on average, and a compound carries its elements' errors in proportion.", "The states at the Fermi level are averaged over about 0.1 eV.", "The formation energy is relative to hcp Sc (ferromagnetic in r²SCAN, unlike the real metal; the moments lower it by about 40 meV per atom), hcp Mg and O₂ molecules.", "Our list of phases has no other structure of this formula, so none was compared."], "caution": "Some of these results are doubtful; see the notes after them.", "structure": {"cell": {"a": 9.096}, "sites": [["Sc", "24e", 0.245, 0, 0], ["Mg", "8c", 0.25, 0.25, 0.25], ["O", "4a", 0, 0, 0]], "relaxed_in": "r²SCAN", "before_relaxation": {"source": "a calculated one from the Alexandria database", "space_group": "Fm-3m", "cell": {"a": 9.112}, "sites": [["Sc", "24e", 0.2456, 0, 0], ["Mg", "8c", 0.25, 0.25, 0.25], ["O", "4a", 0, 0, 0]]}}, "values": {"formation_energy_eV_per_atom": -0.693, "energy_above_hull_meV_per_atom": 52, "cohesive_energy_eV_per_atom": 4.07, "band_gap_eV": 0.0, "states_at_fermi_level_per_eV_per_atom": 0.81, "unenhanced_sommerfeld_coefficient_mJ_per_K2_per_mol_of_atoms": 1.92, "density_g_per_cm3": 2.95, "volume_Å3_per_atom": 20.91, "magnetic_order": "ferromagnetic", "kind_of_order_is_decided_in_this_method": false, "net_moment_μB_per_formula_unit": 1.1, "dimensions_of_bonding": 3, "is_polar": false, "nearest_neighbours_Å": {"Sc–O": 2.23, "Sc–Mg": 3.22}, "neighbours": {"Sc": "1 O at 2.23 Å, 8 Sc (4 at 3.15 and 4 at 3.28 Å) and 4 Mg at 3.22 Å", "Mg": "12 Sc at 3.22 Å [cuboctahedron]", "O": "6 Sc at 2.23 Å [OSc₆ octahedron]"}, "lowest_mixture_of_other_formulas": [{"formula": "Sc3MgO", "space_group": "Pm-3m", "share_of_atoms": 0.556, "formation_energy_eV_per_atom": -1.324, "structure_is_from": "OQMD"}, {"formula": "Sc4Mg3", "space_group": "I4/mmm", "share_of_atoms": 0.259, "formation_energy_eV_per_atom": -0.036, "structure_is_from": "Alexandria"}, {"formula": "Sc", "share_of_atoms": 0.185}], "energy_above_that_mixture_meV_per_atom": 52}, "notes_on_the_results": {"notes": ["The relaxed crystal is itself among the listed phases, one from Alexandria.", "The magnetic order is undecided, since the lowest states are too close to rank with confidence. DFT often gives a metal weak moments that the real one lacks, so this one's may not be real."]}, "run_times": {"relaxation_and_ground_state": ["The learned potential PET-MAD, first guess at the structure, which DFT may not use (9 atoms): 11 s on 4 vCPUs (AMD EPYC).", "r²SCAN single point, 10 runs: from 5 s (9 atoms, 6×6×6 k-mesh, light settings) to 69 s (9 atoms, 6×6×6 k-mesh, spin-polarised, light settings) on 4 vCPUs, summing to 3.8 min.", "r²SCAN relaxation (9 atoms, 6×6×6 k-mesh, 5 steps): 6 s on 4 vCPUs (Intel Xeon 6975P-C).", "r²SCAN single point with band energies (9 atoms, 8×8×8 k-mesh, bands at 51 k-points, spin-polarised): 34 s on 4 vCPUs (Intel Xeon 6975P-C).", "Together these used 18 vCPU-minutes."]}}